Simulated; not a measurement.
{"formula": "In2GaCrBr6", "space_group": "R-3", "property": "relaxed structure and formation energy", "method": {"name": "r²SCAN+U+rVV10 (U = 1 eV on Cr)", "program": "dft", "known_error": "On oxides and halides with a U in our tests, it missed measured formation enthalpies by 0.03 eV per atom and volumes by 2% on average. Its competing phases and elements may have used any of our builds. Put on one zero, their energies agreed within 0.13 meV per atom in nine of ten, but about one magnetic run in fifty ended in another state."}, "notes": ["A learned potential took the relaxation's first steps, and DFT finished it. No distortion of lower symmetry was looked for, except any that an order of spins or orbitals brings, so the crystal may be unstable against one.", "The hull is built from a list of measured and predicted phases of these elements, in the same method. Most of those were relaxed by a learned potential and then loosely by DFT, which in a few left the potential's cell as it was.", "The energies of the metals with a U, and of O₂, F₂ and Cl₂, each have a shift that is fitted to measured formation enthalpies.", "Our list of phases has no other structure of this formula, so none was compared.", "Its gap is called direct or indirect in the zone of the magnetic cell, which is twice as large as the crystal's primitive cell and folds its bands.", "In our tests on five chlorides and bromides, the gap in r²SCAN with a U was up to 1.5 eV too narrow.", "r²SCAN+U+rVV10 can choose the wrong magnetic order, or give one to a crystal that really has none."], "caution": "Some of these results are doubtful; see the notes after them.", "structure": {"cell": {"a": 7.703, "c": 17.54}, "sites": [["In", "6c", 0, 0, 0.2648], ["Ga", "3a", 0, 0, 0], ["Cr", "3b", 0, 0, 0.5], ["Br", "18f", 0.0336, 0.4495, 0.2497]], "relaxed_in": "r²SCAN+U+rVV10 (U = 1 eV on Cr)", "before_relaxation": {"source": "a calculated one from the Alexandria database", "space_group": "R3", "cell": {"a": 7.706, "c": 18.845}, "sites": [["In", "3a", 0, 0, 0], ["In", "3a", 0, 0, 0.4928], ["Ga", "3a", 0, 0, 0.2181], ["Cr", "3a", 0, 0, 0.7122], ["Br", "9b", 0.0295, 0.4472, 0.4548], ["Br", "9b", 0.113, 0.7436, 0.2992]]}}, "values": {"formation_energy_eV_per_atom": -0.759, "energy_above_hull_meV_per_atom": 93, "band_gap_eV": 0.98, "gap_is_direct": false, "least_direct_gap_eV": 0.99, "density_g_per_cm3": 4.59, "volume_Å3_per_atom": 30.04, "magnetic_order": "antiferromagnetic", "kind_of_order_is_decided_in_this_method": true, "net_moment_μB_per_formula_unit": 0.0, "dimensions_of_bonding": 3, "is_polar": false, "nearest_neighbours_Å": {"Cr–Br": 2.53, "Ga–Br": 2.9, "In–Br": 3.35}, "neighbours": {"In": "6 Br (3 at 3.35 and 3 at 3.37 Å) [3 more Br at 4.04 Å]", "Ga": "6 Br at 2.90 Å [GaBr₆ octahedron, angles 83 to 97°]", "Cr": "6 Br at 2.53 Å [CrBr₆ octahedron]", "Br": "1 Cr at 2.53 Å, 1 Ga at 2.90 Å (Cr–Br–Ga 157°) and 2 In at 3.35 and 3.37 Å"}, "lowest_mixture_of_other_formulas": [{"formula": "InGaBr3", "space_group": "P2_1/c", "share_of_atoms": 0.5, "formation_energy_eV_per_atom": -0.829, "structure_is_from": "OQMD"}, {"formula": "CrBr2", "space_group": "C2/m", "share_of_atoms": 0.3, "formation_energy_eV_per_atom": -0.964, "structure_is_from": "the Materials Project"}, {"formula": "InBr", "space_group": "Cmcm", "share_of_atoms": 0.2, "formation_energy_eV_per_atom": -0.741, "structure_is_from": "the Materials Project"}], "energy_above_that_mixture_meV_per_atom": 93}, "notes_on_the_results": {"notes": ["The crystal's relaxation moved far from the starting structure.", "The crystal's relaxation began in space group R3 with 10 atoms in the primitive cell, and ended within 0.03 Å of the higher symmetry of space group R-3.", "Through its 6 Br, In shares a face with 1 Cr, edges with 3 In and 3 Ga, and corners with 3 Cr. Through its 6 Br, Ga shares edges with 6 In, and corners with 6 Cr. Through its 6 Br, Cr shares faces with 2 In, and corners with 6 In and 6 Ga.", "The formation energy is relative to fcc In, α-Ga, Cr's fitted energy and solid Br₂.", "In its magnetic order, a distortion shifts atoms by up to 0.02 Å, which is averaged out in the structure that is given.", "Occupations of the d shells' natural orbitals, out of 1 for each spin, with U = 1 eV on Cr: Cr, majority 0.99 × 3, 0.47 × 2 and minority 0.24, 0.23, 0.07 × 3."]}, "run_times": {"relaxation_and_ground_state": ["The learned potential PET-OMat, first guess at the structure, which DFT may not use (10 atoms): 12 s on 4 vCPUs (Intel Xeon).", "r²SCAN+U+rVV10 single point, 5 runs (spin-polarised): from 5 s (10 atoms, 3×3×3 k-mesh, light settings) to 8 s (20 atoms, 16 k-points, light settings) on 4 vCPUs (AMD EPYC), summing to 32 s.", "r²SCAN+U+rVV10 single point, 5 runs (20 atoms, spin-polarised, light settings): from 7 s (16 k-points) to 17 s (32 k-points) on 16 vCPUs, summing to 53 s.", "r²SCAN+U+rVV10 relaxation, 7 runs (spin-polarised): from 5 s (10 atoms, 5×5×5 k-mesh, 2 steps) to 2.4 min (20 atoms, 32 k-points, 6 steps) on 16 vCPUs, summing to 4.6 min.", "r²SCAN+U+rVV10 single point (10 atoms, 3×3×3 k-mesh, light settings): 10 s on 4 vCPUs (AMD EPYC).", "r²SCAN+U+rVV10 single point with band energies, 2 runs (20 atoms, 108 k-points, spin-polarised): 50 s (bands at 83 k-points) and 63 s (bands at 138 k-points) on 16 vCPUs (AMD EPYC).", "Together these used 2.0 vCPU-hours."]}}